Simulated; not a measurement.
{"formula": "CdCr2Se4", "space_group": "Fd-3m", "property": "the gap in a hybrid made for molecules, with unscreened exchange at long range", "method": {"name": "a long-range corrected hybrid, starting from the crystal as relaxed in r²SCAN", "program": "dft", "settings": {"hybrid": "LC-wPBE"}, "run_in": "LC-ωPBE", "as_run": ["The DFT code calculated the crystal as relaxed in r²SCAN, with no atom moved and in its magnetic order, in LC-ωPBE, which has no exact exchange at short range and 100% at long range, on PBE."], "in_general": "CAM-B3LYP (Yanai et al., 2004) and LC-ωPBE (Vydrov and Scuseria, 2006) lack a crystal's screening. Spin–orbit coupling and zero-point motion are left out. Allowing for those, in our tests CAM-B3LYP's gaps were 1 to 3 eV too wide in semiconductors and main-group oxides, and LC-ωPBE's 4 to 5, reaching 5 and 7 with partly filled d shells. CAM-B3LYP was within about 1 eV in alkali halides and alkaline-earth fluorides. The DFT code gives the levels and the moments. Our own scripts find the band edges, taking levels between the k-mesh's points from a like hybrid of shorter range."}, "notes": ["The DFT code calculated the crystal as relaxed in r²SCAN, with no atom moved and in its magnetic order, in LC-ωPBE, which has no exact exchange at short range and 100% at long range, on PBE."], "structure": {"origin_choice": 2, "cell": {"a": 10.81}, "sites": [["Cd", "8a", 0.125, 0.125, 0.125], ["Cr", "16d", 0.5, 0.5, 0.5], ["Se", "32e", 0.2646, 0.2646, 0.2646]], "relaxed_in": "r²SCAN", "starting_structure": "a measured one from the Crystallography Open Database"}, "values": {"band_gap_by_LC-ωPBE_in_eV": 5.51}, "notes_on_the_results": {"notes": ["Band gap (LC-ωPBE): 5.51 eV, indirect, from Γ to X. Both edges belong to the majority spin. The least direct gap within one spin is 6.20 eV, at Γ. r²SCAN's own gap is 0.88 eV, and its least direct gap within one spin is 1.08 eV.", "Moments in LC-ωPBE: Cr 3.02 (2.96 before) μB, with a net moment of 6.00 μB per formula unit."]}, "run_times": {"this_calculation": ["LC-ωPBE single point (14 atoms, 3×3×3 k-mesh, spin-polarised): 58 s on 16 vCPUs (Intel Xeon).", "The DFT code, double-range-separated hybrid single point with band energies (14 atoms, 3×3×3 k-mesh, bands at 4 k-points, spin-polarised): 2.5 min on 16 vCPUs (Intel Xeon).", "Together these used 55 vCPU-minutes."]}}